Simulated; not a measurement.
{"formula": "CaMn2P2", "space_group": "P-3m1", "property": "a calculation that gave no result", "of": {"calculation": "spin-polarised G₀W₀", "settings": {"start": "r²SCAN"}}, "method": {"name": "spin-polarised G₀W₀, for the crystal as relaxed in r²SCAN", "program": "VASP 6.6.1"}, "notes": ["The remaining notes are on the crystal's structure and ground state.", "r²SCAN can choose the wrong magnetic order, or give one to a crystal that really has none."], "caution": "The crystal's structure or ground state is in some doubt; see the notes after the results.", "structure": {"cell": {"a": 4.05, "c": 6.836}, "sites": [["Ca", "1a", 0, 0, 0], ["Mn", "2d", "1/3", "2/3", 0.3737], ["P", "2d", "1/3", "2/3", 0.734]], "relaxed_in": "r²SCAN", "starting_structure": "a calculated one from the Materials Project"}, "ground_state": {"method": "r²SCAN", "program": "our DFT code", "energy_above_hull_meV_per_atom": 0, "magnetic_order": "antiferromagnetic"}, "notes_on_the_results": {"notes": ["In so large a cell the basis's effect is found with parallel spins, and with those r²SCAN+U left no gap.", "The remaining notes are on the crystal's structure and ground state.", "In its magnetic order, a distortion strains the crystal by up to 0.3% and shifts atoms by up to 0.03 Å, which is averaged out in the structure that is given.", "Without a U, the gap in r²SCAN of a compound with moments on an open d shell can be several times too narrow."]}, "run_times": {"this_calculation": ["VASP, ground state for G₀W₀, unfinished, 2 runs (5 atoms, 4 k-points): 46 to 61 s each on 16 vCPUs (AMD EPYC)."]}}